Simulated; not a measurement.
{"material": "amorphous La₅₄Hf₄₆ oxynitride with 33% N", "family": "amorphous high-κ oxides", "design": {"base": "La", "second": "Hf", "second_percent": 46, "third": null, "third_percent": 0, "fourth": null, "fourth_percent": 0, "nitrogen": 33}, "nominal_atomic_percent": {"Hf": 18.51, "La": 21.73, "N": 19.72, "O": 40.04}, "method": "One cell of this glass, which learned potentials quenched from the melt and DFT then relaxed. One cell's values scatter about the glass's. Springs kept the hot anions from pairing. So fast a quench leaves more disorder than a real glass has, and the composition may really crystallise or unmix. VASP then calculated the cells in r²SCAN+rVV10 at one k-point, without spin. A learned potential proposes how the ions follow a strain or a field, and directions in which it slides are pinned. That can leave one cell's modulus a fifth too high. The moduli are Voigt's averages, an upper bound. Neighbours are counted within 1.32 times the cation's usual distance to its three nearest anions, and their means are over the cations. The mean bond length averages each kind of bond's median. The formation energy is from the elements' crystals and molecules, with no correction. The electrons' responses are plain r²SCAN's. The spectrum is of independent electrons on a finer mesh, with the empty bands raised by HSE06's shift. Tauc's line is fitted where α is 30,000 to 200,000 per cm, and no gap is given where it ends well below the cells' lowest transitions. The index is at 633 nm, from ε∞ in a finite field, with that spectrum's dispersion.", "check_against_measurements": {"summary": "Against measurements on dense films and bulk glasses of oxides and oxynitrides, this method's mean error, and its root-mean-square error in a change, were: density 1% low and 5% (45 cases); Young's modulus 18% low and 21% (29 cases); index 1% high and 3% (34 cases); dielectric constant κ 3% low and 37% (76 cases); Tauc gap 13% low and 23% (31 cases, and 1 with no value). Over amorphous materials of all sorts, they were 1% high and 2% for 50 bond lengths, and 1% high and 13% for 53 coordination numbers. No formation energy or thermal conductivity was compared.", "properties": {"density": {"bar": "met", "least_change_taken_as_resolved": "12%"}, "Young's modulus": {"bar": "missed, with an error in a change of 21% (23% among films), against a bar of 11% and 64% for predicting no change", "least_change_taken_as_resolved": "26%"}, "refractive index": {"bar": "missed, with an error in a change of 4.1% among films, against a bar of 3.5% and 19% for predicting no change", "least_change_taken_as_resolved": "7%"}, "dielectric constant κ": {"bar": "missed, with an error in a change of 37% (45% among films), against a bar of 15% and 90% for predicting no change", "least_change_taken_as_resolved": "57%"}, "Tauc gap": {"bar": "missed, with an error in a change of 23%, against a bar of 9% and 39% for predicting no change", "least_change_taken_as_resolved": "26%"}, "mean bond length": {"bar": "missed, with an error in a change of 2.7% among films, against a bar of 2% and 22% for predicting no change", "least_change_taken_as_resolved": "4%"}, "mean coordination number": {"bar": "missed, with an error in a change of 13% (15% among films), against a bar of 10% and 69% for predicting no change", "least_change_taken_as_resolved": "17%"}}}, "known_limit": "In the comparison with measurements, five of nine films with much La or Zr had a calculated κ of 1.6 to 1.8 times the measured one, though two of LaLuO₃ had a third too little. So a rise in κ that comes from adding either may not be real.", "atoms_in_the_cell": {"Hf": 19, "La": 22, "N": 20, "O": 41}, "density_g_per_cm3": 7.506, "youngs_modulus_gpa": 98.93, "mean_coordination": 5.78, "mean_bond_length_angstrom": 2.321, "formation_energy_ev_per_atom": -2.998, "static_dielectric_constant": 22.693, "refractive_index": 2.286, "tauc_gap_ev": 3.269, "bulk_modulus_gpa": 105.348, "shear_modulus_gpa": 36.818, "electronic_dielectric_constant": 4.933, "hse06_gap_between_levels_at_gamma_ev": 3.073, "failures": [], "structure_from_the_learned_potential": {"cubic_cell_side_angstrom": 11.789, "positions_angstrom": {"Hf": [[1.279, 11.328, 5.274], [11.359, 10.716, 11.48], [10.612, 5.911, 9.874], [2.818, 9.036, 6.822], [3.273, 3.544, 2.062], [7.833, 7.134, 3.45], [10.413, 2.833, 8.956], [1.159, 2.89, 5.347], [5.96, 6.357, 6.554], [0.851, 1.474, 2.391], [4.775, 5.406, 10.069], [7.174, 0.393, 4.874], [7.973, 9.074, 6.36], [9.878, 7.627, 0.629], [1.556, 0.094, 8.636], [4.924, 9.103, 4.234], [10.112, 1.931, 0.753], [1.404, 6.611, 0.069], [6.93, 1.597, 1.923]], "La": [[4.546, 6.868, 1.541], [7.104, 8.061, 9.581], [6.496, 9.949, 1.179], [1.575, 9.154, 2.657], [9.768, 2.374, 4.657], [7.168, 2.855, 8.268], [4.707, 1.619, 11.041], [7.865, 4.678, 11.558], [3.205, 9.097, 10.339], [5.852, 3.786, 4.327], [9.321, 11.706, 7.913], [11.313, 8.048, 5.456], [2.531, 6.066, 4.462], [5.427, 11.309, 7.374], [1.679, 5.942, 8.111], [3.964, 0.551, 3.464], [3.662, 2.686, 7.624], [9.711, 10.563, 3.095], [11.187, 5.157, 2.575], [1.51, 3.131, 10.852], [9.288, 5.458, 6.87], [11.237, 8.908, 8.847]], "N": [[3.171, 10.321, 5.197], [9.282, 7.457, 10.531], [11.18, 5.951, 0.243], [2.274, 1.934, 0.997], [0.525, 7.06, 3.468], [6.456, 10.157, 5.332], [2.156, 2.882, 3.637], [5.068, 2.477, 2.105], [11.028, 0.152, 1.341], [7.615, 7.303, 7.233], [1.103, 10.593, 10.177], [7.542, 2.226, 3.871], [7.199, 5.786, 4.847], [8.204, 2.598, 0.764], [9.108, 4.58, 9.36], [2.63, 1.529, 9.487], [10.925, 6.694, 7.848], [11.023, 2.825, 2.27], [6.169, 8.051, 2.884], [4.208, 5.138, 3.038]], "O": [[0.769, 7.151, 10.032], [1.661, 7.473, 6.208], [2.072, 4.887, 0.933], [4.547, 7.724, 5.931], [9.977, 10.512, 10.11], [8.709, 8.996, 1.651], [8.992, 8.356, 4.59], [5.489, 6.475, 8.621], [1.989, 1.19, 6.473], [3.377, 7.924, 3.379], [8.806, 1.668, 9.328], [3.316, 10.561, 8.247], [0.141, 4.306, 9.193], [0.08, 1.227, 4.625], [11.423, 8.976, 0.677], [5.908, 3.701, 10.353], [11.492, 1.096, 8.323], [9.583, 3.074, 7.021], [9.855, 9.523, 7.002], [2.384, 8.216, 0.739], [1.77, 11.605, 3.219], [5.206, 1.186, 5.355], [11.734, 10.027, 4.358], [3.226, 4.337, 9.252], [7.32, 10.023, 8.102], [9.182, 0.041, 5.058], [7.484, 11.535, 2.794], [6.115, 6.208, 11.449], [11.065, 2.389, 10.89], [7.424, 0.893, 6.883], [2.275, 4.241, 6.39], [5.621, 4.309, 6.797], [0.974, 10.149, 7.002], [2.979, 7.888, 8.479], [8.924, 6.218, 1.951], [5.478, 9.183, 10.92], [4.644, 10.36, 2.627], [6.102, 0.344, 0.435], [3.35, 6.469, 10.981], [5.408, 1.424, 8.771], [11.414, 4.162, 5.006]]}}, "structure_relaxed_by_dft": {"cubic_cell_side_angstrom": 11.777, "positions_angstrom": {"Hf": [[1.297, 11.322, 5.279], [11.326, 10.753, 11.464], [10.597, 5.902, 9.885], [2.826, 8.988, 6.807], [3.305, 3.558, 2.044], [7.806, 7.184, 3.386], [10.43, 2.804, 8.942], [1.16, 2.886, 5.342], [5.953, 6.373, 6.541], [0.897, 1.493, 2.4], [4.748, 5.441, 10.062], [7.158, 0.395, 4.876], [7.964, 9.072, 6.352], [9.879, 7.609, 0.668], [1.563, 0.073, 8.603], [4.887, 9.107, 4.232], [10.126, 1.955, 0.733], [1.412, 6.588, 0.072], [6.962, 1.63, 1.913]], "La": [[4.495, 6.882, 1.53], [7.102, 8.075, 9.574], [6.488, 9.95, 1.187], [1.582, 9.174, 2.659], [9.761, 2.346, 4.685], [7.175, 2.837, 8.316], [4.709, 1.611, 11.054], [7.836, 4.733, 11.571], [3.206, 9.07, 10.328], [5.853, 3.801, 4.338], [9.301, 11.687, 7.898], [11.28, 8.038, 5.432], [2.461, 6.024, 4.424], [5.407, 11.303, 7.369], [1.635, 5.903, 8.085], [3.979, 0.551, 3.416], [3.673, 2.695, 7.631], [9.715, 10.533, 3.109], [11.033, 5.138, 2.595], [1.53, 3.083, 10.832], [9.278, 5.429, 6.864], [11.272, 8.904, 8.816]], "N": [[3.179, 10.313, 5.175], [9.236, 7.395, 10.585], [11.18, 5.921, 0.275], [2.351, 1.882, 1.011], [0.485, 7.041, 3.396], [6.451, 10.15, 5.309], [2.154, 2.913, 3.626], [5.113, 2.513, 2.082], [10.95, 0.164, 1.383], [7.616, 7.297, 7.231], [1.093, 10.569, 10.16], [7.552, 2.232, 3.886], [7.178, 5.842, 4.824], [8.239, 2.675, 0.79], [9.113, 4.542, 9.358], [2.636, 1.511, 9.453], [10.924, 6.648, 7.852], [11.1, 2.861, 2.201], [6.108, 8.062, 2.858], [4.2, 5.136, 3.046]], "O": [[0.742, 7.125, 10.041], [1.635, 7.459, 6.166], [2.247, 4.855, 0.783], [4.541, 7.788, 5.975], [9.968, 10.447, 10.091], [8.659, 8.888, 1.766], [8.973, 8.336, 4.601], [5.477, 6.489, 8.607], [2.012, 1.202, 6.446], [3.345, 7.909, 3.407], [8.828, 1.643, 9.348], [3.327, 10.517, 8.232], [0.137, 4.28, 9.24], [0.093, 1.23, 4.606], [11.352, 9.037, 0.709], [5.864, 3.72, 10.359], [11.486, 1.054, 8.254], [9.579, 3.023, 7.016], [9.849, 9.495, 6.999], [2.34, 8.223, 0.737], [1.776, 11.593, 3.225], [5.211, 1.189, 5.335], [11.73, 10.014, 4.366], [3.202, 4.346, 9.257], [7.299, 10.014, 8.084], [9.169, 0.024, 5.074], [7.484, 11.543, 2.791], [6.063, 6.23, 11.46], [11.12, 2.232, 10.835], [7.416, 0.899, 6.878], [2.287, 4.236, 6.373], [5.674, 4.323, 6.806], [0.993, 10.148, 6.994], [2.898, 7.856, 8.457], [8.843, 6.169, 1.916], [5.472, 9.2, 10.92], [4.602, 10.342, 2.588], [6.139, 0.363, 0.44], [3.343, 6.57, 10.918], [5.408, 1.405, 8.785], [11.393, 4.17, 5.017]]}}, "run_times": ["melt and quench on the learned potential PET-MAD-S 1.6 (with VASP's single points, to correct its pressure), 6 runs (99 to 102 atoms): 5,441 to 11,297 s each on 4 vCPUs (AMD EPYC).", "r²SCAN+rVV10 relaxation in VASP, 6 runs (99 to 102 atoms): 1,081 to 3,230 s each on 16 vCPUs (AMD EPYC).", "r²SCAN response to a field in VASP, 4 runs (99 to 102 atoms): 2,163 to 5,743 s each on 16 vCPUs (AMD EPYC).", "r²SCAN+rVV10 force constants in VASP, 4 runs (99 to 102 atoms): 1,312 to 2,074 s each on 16 vCPUs (AMD EPYC, Intel Xeon).", "r²SCAN+rVV10 elastic constants in VASP, 6 runs (99 to 102 atoms): 1,622 to 4,719 s each on 16 vCPUs (AMD EPYC).", "HSE06 levels in VASP, 4 runs (99 to 102 atoms): 442 to 684 s each on 16 vCPUs (AMD EPYC).", "r²SCAN optical spectrum in VASP, 4 runs (99 to 102 atoms): 892 to 1,222 s each on 16 vCPUs (AMD EPYC)."]}